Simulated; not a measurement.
{"formula": "FePt3", "space_group": "Cmmm", "property": "magnetocrystalline anisotropy and orbital moments", "method": {"name": "r²SCAN with spin–orbit coupling, in the projected form, by second variation, summed by tetrahedra", "program": "dft", "known_error": "On 20 ferromagnetic metals in our tests, given their measured structures and orders, it had the measured easy direction for 16 and the anisotropy constant within a factor of two for 10, but another order can reverse its sign. r²SCAN has no unique form for spins that can tilt. On 60 random magnets with small cells, in the DFT code but with smearing, older PAW data and coarser k-meshes, the spin–orbit part in its multicollinear form, which we trust less, differed from the projected form's by a median of 21%, and had the other sign for 6. In the projected form, second variation came within 10% of self-consistent runs for 56 of the 58 of those that had both."}, "notes": ["The anisotropy field is 2K/M, the magnetic hardness is √(K/μ₀M²), and the bound on the energy product is for a coercivity as large as that field.", "With so heavy an element, second variation can be a third off a self-consistent result.", "The anisotropy is for 0 K, and includes the dipolar energy. We haven't tested the orbital moments against measurements.", "An element's sites are numbered as they come in the structure.", "The remaining notes are on the crystal's structure and ground state.", "r²SCAN puts the magnetic metals Cr, Fe and Co too low in energy beside many of their compounds, so one that has been made can seem unstable, most of all where that element is among its competing phases.", "r²SCAN can give a metal moments that are too large, or that the real one lacks, and can choose the wrong order."], "values": {"anisotropy_constant_MJ_per_m3": 1.57, "anisotropy_energy_meV_per_magnetic_atom": 0.58, "easy_axis": "c", "hard_axis": "a", "direction_is_clear_of_the_k_point_error": true, "anisotropy_field_T": 4.7, "magnetic_hardness_parameter": 1.66, "bound_on_the_energy_product_kJ_per_m3": 143, "spin_magnetisation_T": 0.85, "orbital_moments_μB": {"spins along c": {"Fe": 0.074, "Pt1": 0.069, "Pt2": 0.076}, "spins along b": {"Fe": 0.068, "Pt1": 0.071, "Pt2": 0.071}}}, "measured": ["Measured on FePt3 (chemically disordered, Fm-3m): magnetic anisotropy constant 0.006 MJ/m³ (film, uniaxial Ku, disordered by ion irradiation).", "Measured on FePt3 (disordered fcc, Fm-3m): saturation moment per atom 1 μB (disordered by cold working, low temperature).", "Measured on Pt3Fe (disordered, Fm-3m): saturation moment per atom 1 μB (disordered by plastic deformation, 24.9 at.% Fe).", "Measured on Fe0.25Pt0.75 (alloy, Fm-3m): saturation moment per atom 0.94 μB (4.2 K, magnetization)."], "structure": {"cell": {"a": 5.472, "b": 7.787, "c": 2.765}, "sites": [["Fe", "2a", 0, 0, 0], ["Pt", "2b", 0.5, 0, 0], ["Pt", "4f", 0.25, 0.25, 0.5]], "relaxed_in": "r²SCAN", "starting_structure": "a calculated one from the Alexandria database"}, "ground_state": {"method": "r²SCAN", "program": "dft", "energy_above_hull_meV_per_atom": 79, "magnetic_order": "ferromagnetic"}, "notes_on_the_results": {"notes": ["Spin–orbit coupling is added to the collinear state by second variation. In r²SCAN the spin moments within atomic spheres are Fe 3.43, Pt1 0.28, Pt2 0.36 μB. The magnetic atoms are taken to be those of Fe.", "The easiest direction is c. Spins along b cost 0.58 meV per magnetic atom more, and along a, the hardest, 0.67. The barrier between the first two is K = 1.57 MJ/m³, to within about 0.37 from the k-points and how they are summed.", "In meV per magnetic atom, the energy along b less that along c is made of +0.54 from spin–orbit coupling in second variation with smearing, −0.02 from removing the smearing and +0.05 from the dipolar fields between the atoms (without a sample's shape). Half the change in each element's spin–orbit energy is Fe +0.44, Pt +0.31. That splits what two elements cause together equally between them, and would add up to the first part if second order were exact. Here the shares add up to +0.75, which is far from it, so they are at best a rough guide to which element causes the anisotropy.", "Orbital moments are means over a site's atoms, projected on orthogonalised (Löwdin) atomic orbitals, in second variation, and positive where parallel to the atom's spin.", "The dipolar part is summed over the spin density of the run without spin–orbit coupling. It leaves out each atom's field on itself, taking an atom to be all the points that lie nearest to it.", "In its projected form, r²SCAN sees the spin density only along the direction that is being tested, so a tilt of the spins away from that direction has no exchange field.", "The finest k-mesh has 18,522 points. The directions' energies are summed on it by tetrahedra, which have no smearing but converge more slowly with the k-mesh. The density, the spin and orbital moments and the elements' shares have a Gaussian smearing of 0.1 eV. The PAW data and the cutoff, of 627 eV, are the defaults of the DFT code.", "The remaining notes are on the crystal's structure and ground state.", "The crystal lies 79 meV per atom above another structure of this formula, a measured one (COD 9013737) in space group Pm-3m."]}, "run_times": {"this_property": ["r²SCAN single point (4 atoms, 686 k-points, spin-polarised): 23 s on 4 vCPUs (Intel Xeon).", "NumPy and SciPy, dipolar sum over the spin density: 2 s on 4 vCPUs (Intel Xeon).", "r²SCAN single point with force-theorem magnetic anisotropy, continued from the converged state, 2 runs (4 atoms, 686 k-points, spin-polarised): 2.9 min (5,488-point k-mesh for the non-self-consistent bands) and 6.4 min (18,522-point k-mesh for the non-self-consistent bands) on 4 vCPUs (Intel Xeon).", "Together these used 39 vCPU-minutes."]}}